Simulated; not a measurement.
{"formula": "MgCrB4", "space_group": "P6/mmm", "property": "relaxed structure and formation energy", "method": {"name": "r²SCAN", "program": "dft", "known_error": "On magnetic metals in our tests, it missed measured formation enthalpies by 0.08 eV per atom and volumes by 2% on average. Its competing phases and elements may have used any of our builds. Put on one zero, their energies agreed within 0.13 meV per atom in nine of ten, but about one magnetic run in fifty ended in another state."}, "notes": ["A learned potential took the relaxation's first steps, and DFT finished it. No distortion of lower symmetry was looked for, except any that an order of spins or orbitals brings, so the crystal may be unstable against one.", "In our tests the cohesive energies of 22 transition metals missed by 0.4 eV per atom on average, and a compound carries its elements' errors in proportion.", "The states at the Fermi level are averaged over about 0.1 eV.", "r²SCAN puts the magnetic metals Cr, Fe and Co too low in energy beside many of their compounds, so one that has been made can seem unstable, most of all where that element is among its competing phases. In our tests, the formation energies of CoSb, Co₂P, Zr₂Co, HfCo₂, FeGe, FeSi and Cr₃Si lay about 0.1 to 0.2 eV per atom above measured ones, but those of Pt's alloys with Cr or Fe (CrPt₃, FePt, FePt₃ and Fe₃Pt) lay about as far below.", "r²SCAN can give a metal moments that are too large, or that the real one lacks, and can choose the wrong order."], "caution": "Some of these results are doubtful; see the notes after them.", "values": {"formation_energy_eV_per_atom": -0.272, "energy_above_hull_meV_per_atom": 16, "cohesive_energy_eV_per_atom": 5.27, "band_gap_eV": 0.0, "states_at_fermi_level_per_eV_per_atom": 0.28, "unenhanced_sommerfeld_coefficient_mJ_per_K2_per_mol_of_atoms": 0.66, "density_g_per_cm3": 3.79, "volume_Å3_per_atom": 8.73, "magnetic_order": "antiferromagnetic", "kind_of_order_is_decided_in_this_method": true, "net_moment_μB_per_formula_unit": 0.0, "dimensions_of_bonding": 3, "is_polar": false, "nearest_neighbours_Å": {"B–B": 1.74, "Cr–B": 2.33, "Mg–B": 2.5}, "neighbours": {"Mg": "12 B at 2.50 Å and 6 Mg at 3.01 Å", "Cr": "12 B at 2.33 Å and 6 Cr at 3.01 Å", "B": "3 B at 1.74 Å, 3 Cr at 2.33 Å and 3 Mg at 2.50 Å"}, "shortest_distances_of_other_pairs_Å": {"Mg–Cr": 3.34}, "lowest_mixture_of_other_formulas": [{"formula": "CrB2", "space_group": "P6/mmm", "share_of_atoms": 0.5, "formation_energy_eV_per_atom": -0.351, "structure_is_from": "the Materials Project"}, {"formula": "MgB2", "space_group": "P6/mmm", "share_of_atoms": 0.5, "formation_energy_eV_per_atom": -0.182, "structure_is_from": "the Materials Project"}], "energy_above_that_mixture_meV_per_atom": -6}, "structure": {"cell": {"a": 3.007, "c": 6.688}, "sites": [["Mg", "1a", 0, 0, 0], ["Cr", "1b", 0, 0, 0.5], ["B", "4h", "1/3", "2/3", 0.2686]], "relaxed_in": "r²SCAN", "before_relaxation": {"source": "a calculated one from the Open Quantum Materials Database", "space_group": "P6/mmm", "cell": {"a": 2.963, "c": 6.683}, "sites": [["Mg", "1a", 0, 0, 0], ["Cr", "1b", 0, 0, 0.5], ["B", "4h", "1/3", "2/3", 0.2716]]}}, "notes_on_the_results": {"notes": ["The hull is built from a list of measured and predicted phases of these elements, in the same method. Most of those were relaxed by a learned potential and then loosely by DFT, which in a few left the potential's cell as it was. Where a further search of such a phase's structure and magnetic order ended lower and lowers the hull, that result counts.", "The formation energy is relative to hcp Mg, antiferromagnetic bcc Cr and α-rhombohedral B.", "The crystal lies 16 meV per atom above another structure of this formula, one from OQMD in space group Pbam. That structure has a formation energy of −0.288 eV per atom and 9.0 Å³ per atom, and is listed with 24 atoms in its primitive cell. On its own mesh of k-points, that structure's gap is 0.1 eV in r²SCAN (a full calculation may find another magnetic order, and a gap that differs by about 1 eV).", "The relaxed crystal is itself among the listed phases, one from our own calculations.", "In its magnetic order, a distortion strains the crystal by up to 0.6%, which is averaged out in the structure that is given.", "Its electrons could fill whole bands, but these overlap the next by at least 0.89 eV."]}, "run_times": {"relaxation_and_ground_state": ["The learned potential PET-OMat, first guess at the structure, which DFT may not use (6 atoms): 8 s on 4 vCPUs (Intel Xeon).", "r²SCAN single point, 11 runs: from 5 s (6 atoms, 1,014 k-points, light settings) to 12 s (6 atoms, 2,048 k-points, spin-polarised) on 4 vCPUs (AMD EPYC), summing to 89 s.", "r²SCAN single point, 9 runs (spin-polarised): from 6 s (12 atoms, 588 k-points, light settings) to 13 s (24 atoms, 392 k-points, light settings) on 16 vCPUs (AMD EPYC), summing to 84 s.", "r²SCAN relaxation (6 atoms, 882 k-points, spin-polarised, 6 steps): 15 s on 4 vCPUs (AMD EPYC).", "r²SCAN relaxation, 3 runs (spin-polarised): from 9 s (6 atoms, 2,048 k-points, 4 steps) to 11 s (12 atoms, 432 k-points, 7 steps) on 16 vCPUs (AMD EPYC), summing to 30 s.", "r²SCAN single point with band energies (12 atoms, 960 k-points, bands at 478 k-points, spin-polarised): 19 s on 16 vCPUs (AMD EPYC).", "Together these used 43 vCPU-minutes."]}}